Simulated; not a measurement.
{"formula": "Sc4AuGa3", "space_group": "Pmm2", "property": "magnetic moments under pressure", "method": {"name": "r²SCAN, from cells of slightly less and more volume with the shape and atoms relaxed, at 0 K", "program": "dft", "known_error": "In our tests of r²SCAN on three strongly magnetic metals, the net moment's fall with pressure was within 12% of the measured one in two of them, but three times too small in YFe₂, and in 29 crystals whose d ln m/d ln V was 1 or more, another meta-GGA found no magnetic order in half, and typically differed by a factor of two in the rest."}, "notes": ["The values leave out spin–orbit coupling."], "caution": "The crystal's structure or ground state is in some doubt; see the notes after the results.", "values": {"log_moment_slope_with_log_volume": -16.7, "hydrostatic_bulk_modulus_GPa": 78.7}, "structure": {"cell": {"a": 3.624, "b": 4.158, "c": 10.488}, "sites": [["Sc", "1a", 0, 0, 0], ["Sc", "1b", 0, 0.5, 0.2957], ["Sc", "1c", 0.5, 0, 0.5052], ["Sc", "1d", 0.5, 0.5, 0.7921], ["Au", "1a", 0, 0, 0.7307], ["Ga", "1b", 0, 0.5, 0.5634], ["Ga", "1c", 0.5, 0, 0.2257], ["Ga", "1d", 0.5, 0.5, 0.0708]], "relaxed_in": "r²SCAN", "starting_structure": "a calculated one from the Alexandria database"}, "ground_state": {"method": "r²SCAN", "program": "dft", "energy_above_hull_meV_per_atom": 17, "magnetic_order": "ferromagnetic", "kind_of_order_is_decided_in_this_method": false}, "notes_on_the_results": {"notes": ["With 2% less and more volume (steps of 0.02 in ln V), and the shape and atoms relaxed, in the same magnetic order, the pressure changes by +1.67 and −1.48 GPa, which is a bulk modulus of 78.7 GPa. Each 1% of volume changes a by 0.98%, b by −0.08% and c by 0.10%.", "The integral of the spin density's size, which is 0.06 μB per atom, changes by +25.67% when squeezed and by −41.28% when stretched, so d ln m/d ln V is −16.74. The net moment changes by +0.105 and −0.169 μB per formula unit.", "The remaining notes are on the crystal's structure and ground state.", "The magnetic order is undecided, since the lowest states are too close to rank with confidence. DFT often gives a metal weak moments that the real one lacks, so this one's may not be real."]}, "run_times": {"this_property": ["r²SCAN relaxation in a fixed cell, 8 runs (8 atoms, 560 k-points, spin-polarised): from 29 s (2 steps) to 2.5 min (4 steps) on 16 vCPUs, summing to 11 min."]}}